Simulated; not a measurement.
{"formula": "Ca4MnTa3N8", "space_group": "R-3m", "property": "Bader charges", "method": {"name": "r²SCAN, with Bader's analysis of the density", "program": "our DFT code", "known_error": "In our tests on over 100 crystals, our DFT code's and VASP's mean charges of an element differed by 0.01 e in the median, and by about 0.3 e at most, in perchlorates, where our DFT code's match a calculation with all the electrons."}, "notes": ["A Bader charge is not an oxidation state: in a salt it's usually smaller, and in an alloy it also counts how the atoms share the space.", "Our own script averages the atoms' charges, and gives any maximum of the density on a bond between two like atoms of a non-metal or metalloid to those atoms.", "Electrons between the atoms, as in an electride, count as an atom's unless the density has a maximum there.", "The values leave out spin–orbit coupling.", "The remaining notes are on the crystal's structure and ground state.", "r²SCAN can give a metal moments that are too large, or that the real one lacks, and can choose the wrong order."], "caution": "The crystal's structure or ground state is in some doubt; see the notes after the results.", "values": {"mean_charges_e": {"Ca": 1.4, "Mn": 1.39, "Ta": 2.46, "N": -1.8}, "mean_basin_volumes_Å3": {"Ca": 11.2, "Mn": 9.6, "Ta": 10.4, "N": 13.5}}, "structure": {"cell": {"a": 6.384, "c": 16.479}, "sites": [["Ca", "3a", 0, 0, 0], ["Ca", "9e", 0.5, 0, 0], ["Mn", "3b", 0, 0, 0.5], ["Ta", "9d", 0.5, 0, 0.5], ["N", "6c", 0, 0, 0.2376], ["N", "18h", 0.1589, 0.8411, 0.097]], "relaxed_in": "r²SCAN", "starting_structure": "a calculated one from the Alexandria database"}, "ground_state": {"method": "r²SCAN", "program": "our DFT code", "energy_above_hull_meV_per_atom": 40, "magnetic_order": "ferromagnetic"}, "notes_on_the_results": {"notes": ["The remaining notes are on the crystal's structure and ground state.", "Without a U, r²SCAN may turn an insulating nitride with moments into a metal: in our tests HSE06 opened a gap of over 0.3 eV in 12 of 40 such metals."]}, "run_times": {"this_property": ["Our DFT code, r²SCAN single point with Bader charges (16 atoms, 1,188 k-points, spin-polarised): 2.3 min on 16 vCPUs (AMD EPYC)."]}}